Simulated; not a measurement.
{"formula": "Sr3Ta2O8", "space_group": "C2/c", "property": "surface energy and band edges", "of": {"face": "(0 0 1)", "termination": "half a plane of Sr, with O at 0.42 Å beneath it as cut"}, "method": {"name": "r²SCAN on a slab, with HSE06 for the band edges that are marked so", "program": "dft", "known_error": "In our tests on ten faces, ionisation energies were on average 0.4 eV off in HSE06 and 0.8 in r²SCAN, and up to 1.1 and 1.7 too low (MgO), and seven faces' affinities 0.3 and 0.4 eV off on average, and up to 0.9 and 1.2; the surface energy is untested."}, "notes": ["The band edges are the crystal's own, and leave out the face's states in the gap.", "The cut leaves half of one plane on each side, and a face that ends in a whole plane can have very different values.", "The cut breaks 11.1 Sr–O (2.40 to 2.70 Å) and 4.5 Ta–O (2.09 Å) bonds per nm², for the two new faces together.", "The slab is bare and stoichiometric. A learned potential (PET-OMat) chose its cut and starting positions, from which r²SCAN relaxed it, with its middle held. A reconstruction may have been missed.", "The values leave out spin–orbit coupling.", "The remaining notes are on the crystal's structure and ground state.", "In a wide-gap oxide of Ti, V, Nb, Ta, Mo or W, the gap in r²SCAN is typically 0 to 15% below the measured edge of absorption, by our tests."], "caution": "Some of these results are doubtful; see the notes after them.", "structure": {"cell": {"a": 9.884, "b": 9.082, "c": 9.61, "beta": 112.72}, "sites": [["Sr", "4e", 0, 0.2393, 0.25], ["Sr", "8f", 0.1845, 0.0534, 0.0027], ["Ta", "8f", 0.0668, 0.357, 0.6228], ["O", "8f", 0.0467, 0.4499, 0.4134], ["O", "8f", 0.0552, 0.1774, 0.5208], ["O", "8f", 0.1199, 0.2914, 0.8459], ["O", "8f", 0.2311, 0.0886, 0.297]], "relaxed_in": "r²SCAN", "starting_structure": "a calculated one from the Alexandria database", "slab": {"atoms": 156, "thickness_A": 26.6, "surface_cell": {"a": 9.08, "b": 9.88, "gamma": 90.0}}}, "values": {"surface_energy_J_per_m2": 0.78, "ionisation_energy_eV": 5.4, "electron_affinity_eV": 0.94, "ionisation_energy_hse06_eV": 6.19, "electron_affinity_hse06_eV": 0.57, "gap_at_face_eV": 4.0, "empty_surface_states_below_conduction_bottom_eV": 0.46, "tensile_surface_stress_averaged_over_directions_N_per_m": 0.3, "outer_atoms_move_out_from_slab_middle_A": {"Sr": -0.04}}, "ground_state": {"method": "r²SCAN", "program": "dft", "energy_above_hull_meV_per_atom": 68, "magnetic_order": "none"}, "notes_on_the_results": {"notes": ["The lowest of the face's empty states lies only 1.41 eV under the vacuum level, and so may reach well outside the face."]}, "run_times": {"this_property": ["The learned potential PET-OMat, first guess at the structure, which DFT may not use (26 atoms): 14 s on 4 vCPUs (AMD EPYC).", "The learned potential PET-OMat, screening and relaxations of candidate slabs, 4 runs: from 2.2 min (at most 128 atoms, 1 face) to 17 min (at most 128 atoms, 15 faces) on 16 vCPUs (AMD EPYC), summing to 32 min.", "r²SCAN relaxation in a fixed cell, 6 runs (cell with vacuum): from 30 s (52 atoms, 6 k-points, 7 steps) to 2.3 min (156 atoms, 4 k-points, 4 steps) on 16 vCPUs (AMD EPYC), summing to 5.8 min.", "r²SCAN single point, 10 runs: from 11 s (52 atoms, 4 k-points, cell with vacuum) to 2.2 min (156 atoms, 9 k-points, cell with vacuum) on 16 vCPUs (AMD EPYC), summing to 6.5 min.", "r²SCAN single point, 2 runs (26 atoms): 18 s (24 k-points) and 18 s (36 k-points) on 4 vCPUs (AMD EPYC).", "r²SCAN single point with band energies, 3 runs (cell with vacuum): from 56 s (78 atoms, 9 k-points, bands at 17 k-points) to 4.6 min (156 atoms, 9 k-points, bands at 12 k-points) on 16 vCPUs (AMD EPYC), summing to 6.6 min.", "r²SCAN single point with band energies, 2 runs (26 atoms, bands at 1 k-point): 11 s (12 k-points) and 13 s (18 k-points) on 4 vCPUs (AMD EPYC).", "HSE06 single point with band energies (26 atoms, 12 k-points, bands at 1 k-point): 21 s on 16 vCPUs (AMD EPYC).", "HSE06 single point, 3 runs (4 k-points, cell with vacuum): from 54 s (52 atoms) to 3.5 min (104 atoms) on 16 vCPUs (AMD EPYC), summing to 5.6 min.", "Together these used 15 vCPU-hours.", "These runs were for 3 cuts of its faces together."]}}